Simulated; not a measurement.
{"formula": "Na2MgAlF7", "space_group": "Imma", "property": "infrared spectrum", "method": {"name": "r²SCAN, from the harmonic vibrations at Γ and the Born charges", "program": "dft", "known_error": "In our tests of r²SCAN on 200 measured infrared and Raman lines of 41 crystals, half of the frequencies were within 1.6% and nine in ten within 7%, soft ones worst, but no intensity was compared with a measurement."}, "notes": ["By symmetry, the optical modes are 6Ag + 4B1g + 5B2g + 6B3g, seen in Raman spectra alone; 13B1u + 11B2u + 10B3u, seen in infrared spectra alone; and 8Au, seen in neither.", "Only a few kinds of bond are examined in naming a mode's motion, so it may also stretch others.", "The lines are at their harmonic, transverse frequencies. Stability away from Γ wasn't calculated. Intensities are areas, averaged over directions and for a mole of the formula as it's written. A relative one has the largest as 100, and is null where symmetry forbids the line. Brackets give the direction of the field that is absorbed. Only the main shares of the kinetic energy are given.", "The remaining notes are on the crystal's structure and ground state.", "The gap of a halide in r²SCAN is typically 25 to 35% too narrow, by our tests."], "caution": "Some of these results are doubtful; see the notes after them.", "values": {"infrared_active_lines": 34, "strongest_line_cm-1": 631, "its_intensity_km_per_mol": 376, "total_intensity_km_per_mol": 2688, "highest_polar_longitudinal_frequency_cm-1": 727, "lines": [{"frequency_cm-1": 12, "symmetry": "B1u (∥ c)", "relative_intensity": 9, "raman_active": false, "kinetic_energy": "Na 93%"}, {"frequency_cm-1": 23, "symmetry": "B3u (∥ a)", "relative_intensity": 0, "raman_active": false, "kinetic_energy": "Na 97%"}, {"frequency_cm-1": 49, "symmetry": "B2u (∥ b)", "relative_intensity": 22, "raman_active": false, "kinetic_energy": "Na 78%, F 20%"}, {"frequency_cm-1": 68, "symmetry": "B1g", "relative_intensity": null, "raman_active": true, "kinetic_energy": "F 100%"}, {"frequency_cm-1": 99, "symmetry": "B3g", "relative_intensity": null, "raman_active": true, "kinetic_energy": "F 100%"}, {"frequency_cm-1": 102, "symmetry": "Au", "relative_intensity": null, "raman_active": false, "kinetic_energy": "Na 97%"}, {"frequency_cm-1": 105, "symmetry": "B1u (∥ c)", "relative_intensity": 28, "raman_active": false, "kinetic_energy": "Na 85%"}, {"frequency_cm-1": 124, "symmetry": "B2u (∥ b)", "relative_intensity": 13, "raman_active": false, "kinetic_energy": "F 61%, Na 28%"}, {"frequency_cm-1": 128, "symmetry": "B3u (∥ a)", "relative_intensity": 0, "raman_active": false, "kinetic_energy": "Na 84%"}, {"frequency_cm-1": 134, "symmetry": "B3u (∥ a)", "relative_intensity": 35, "raman_active": false, "kinetic_energy": "Na 77%, F 19%"}, {"frequency_cm-1": 134, "symmetry": "Au", "relative_intensity": null, "raman_active": false, "kinetic_energy": "F 68%, Al 21%"}, {"frequency_cm-1": 138, "symmetry": "B2u (∥ b)", "relative_intensity": 1, "raman_active": false, "kinetic_energy": "Na 51%, F 32%"}, {"frequency_cm-1": 145, "symmetry": "B1u (∥ c)", "relative_intensity": 0, "raman_active": false, "kinetic_energy": "F 76%"}, {"frequency_cm-1": 148, "symmetry": "B2g", "relative_intensity": null, "raman_active": true, "kinetic_energy": "F 100%"}, {"frequency_cm-1": 156, "symmetry": "Au", "relative_intensity": null, "raman_active": false, "kinetic_energy": "Na 88%"}, {"frequency_cm-1": 161, "symmetry": "B1u (∥ c)", "relative_intensity": 1, "raman_active": false, "kinetic_energy": "Na 52%, F 42%"}, {"frequency_cm-1": 163, "symmetry": "B1g", "relative_intensity": null, "raman_active": true, "kinetic_energy": "F 100%"}, {"frequency_cm-1": 163, "symmetry": "B3g", "relative_intensity": null, "raman_active": true, "kinetic_energy": "F 100%"}, {"frequency_cm-1": 164, "symmetry": "Ag", "relative_intensity": null, "raman_active": true, "kinetic_energy": "F 100%"}, {"frequency_cm-1": 176, "symmetry": "B3u (∥ a)", "relative_intensity": 3, "raman_active": false, "kinetic_energy": "F 72%, Na 15%"}, {"frequency_cm-1": 182, "symmetry": "B2g", "relative_intensity": null, "raman_active": true, "kinetic_energy": "F 100%"}, {"frequency_cm-1": 191, "symmetry": "B2u (∥ b)", "relative_intensity": 6, "raman_active": false, "kinetic_energy": "F 49%, Na 46%"}, {"frequency_cm-1": 204, "symmetry": "B1u (∥ c)", "relative_intensity": 3, "raman_active": false, "kinetic_energy": "Na 62%, F 30%"}, {"frequency_cm-1": 218, "symmetry": "B2u (∥ b)", "relative_intensity": 9, "raman_active": false, "kinetic_energy": "F 81%"}, {"frequency_cm-1": 224, "symmetry": "Au", "relative_intensity": null, "raman_active": false, "kinetic_energy": "F 84%"}, {"frequency_cm-1": 228, "symmetry": "B3u (∥ a)", "relative_intensity": 20, "raman_active": false, "kinetic_energy": "F 54%, Mg 39%"}, {"frequency_cm-1": 229, "symmetry": "Au", "relative_intensity": null, "raman_active": false, "kinetic_energy": "F 98%"}, {"frequency_cm-1": 231, "symmetry": "Ag", "relative_intensity": null, "raman_active": true, "kinetic_energy": "F 100%"}, {"frequency_cm-1": 240, "symmetry": "B1u (∥ c)", "relative_intensity": 0, "raman_active": false, "kinetic_energy": "F 41%, Na 27%, Mg 19%"}, {"frequency_cm-1": 262, "symmetry": "B3u (∥ a)", "relative_intensity": 4, "raman_active": false, "kinetic_energy": "F 89%"}, {"frequency_cm-1": 274, "symmetry": "B2u (∥ b)", "relative_intensity": 5, "raman_active": false, "kinetic_energy": "Na 44%, F 44%"}, {"frequency_cm-1": 286, "symmetry": "B1u (∥ c)", "relative_intensity": 13, "raman_active": false, "kinetic_energy": "F 63%, Na 34%"}, {"frequency_cm-1": 294, "symmetry": "B3g", "relative_intensity": null, "raman_active": true, "kinetic_energy": "F 100%"}, {"frequency_cm-1": 294, "symmetry": "Au", "relative_intensity": null, "raman_active": false, "kinetic_energy": "Mg 51%, F 43%"}, {"frequency_cm-1": 296, "symmetry": "B1g", "relative_intensity": null, "raman_active": true, "kinetic_energy": "F 100%"}, {"frequency_cm-1": 307, "symmetry": "B3u (∥ a)", "relative_intensity": 24, "raman_active": false, "kinetic_energy": "Mg 47%, F 39%"}, {"frequency_cm-1": 331, "symmetry": "B2u (∥ b)", "relative_intensity": 47, "raman_active": false, "kinetic_energy": "F 78%"}, {"frequency_cm-1": 340, "symmetry": "B2g", "relative_intensity": null, "raman_active": true, "kinetic_energy": "F 100%"}, {"frequency_cm-1": 341, "symmetry": "Ag", "relative_intensity": null, "raman_active": true, "kinetic_energy": "F 100%"}, {"frequency_cm-1": 341, "symmetry": "B1u (∥ c)", "relative_intensity": 19, "raman_active": false, "kinetic_energy": "F 79%"}, {"frequency_cm-1": 347, "symmetry": "Ag", "relative_intensity": null, "raman_active": true, "kinetic_energy": "F 100%"}, {"frequency_cm-1": 350, "symmetry": "B3g", "relative_intensity": null, "raman_active": true, "kinetic_energy": "F 100%"}, {"frequency_cm-1": 385, "symmetry": "B1u (∥ c)", "relative_intensity": 4, "raman_active": false, "kinetic_energy": "F 52%, Al 19%, Na 17%"}, {"frequency_cm-1": 404, "symmetry": "B2u (∥ b)", "relative_intensity": 19, "raman_active": false, "kinetic_energy": "F 63%, Na 17%"}, {"frequency_cm-1": 409, "symmetry": "B3g", "relative_intensity": null, "raman_active": true, "kinetic_energy": "F 100%", "motion": "stretches Al–F"}, {"frequency_cm-1": 416, "symmetry": "B2g", "relative_intensity": null, "raman_active": true, "kinetic_energy": "F 100%"}, {"frequency_cm-1": 427, "symmetry": "Ag", "relative_intensity": null, "raman_active": true, "kinetic_energy": "F 100%"}, {"frequency_cm-1": 465, "symmetry": "B1g", "relative_intensity": null, "raman_active": true, "kinetic_energy": "F 100%", "motion": "stretches Al–F"}, {"frequency_cm-1": 484, "symmetry": "B1u (∥ c)", "relative_intensity": 17, "raman_active": false, "kinetic_energy": "Mg 78%"}, {"frequency_cm-1": 484, "symmetry": "B2u (∥ b)", "relative_intensity": 6, "raman_active": false, "kinetic_energy": "Mg 50%, F 27%, Al 21%"}, {"frequency_cm-1": 505, "symmetry": "B1u (∥ c)", "relative_intensity": 43, "raman_active": false, "kinetic_energy": "Mg 51%, F 33%"}, {"frequency_cm-1": 521, "symmetry": "B3u (∥ a)", "relative_intensity": 3, "raman_active": false, "kinetic_energy": "F 52%, Mg 33%"}, {"frequency_cm-1": 535, "symmetry": "Au", "relative_intensity": null, "raman_active": false, "kinetic_energy": "F 42%, Mg 34%, Al 22%"}, {"frequency_cm-1": 535, "symmetry": "B3u (∥ a)", "relative_intensity": 74, "raman_active": false, "kinetic_energy": "F 47%, Mg 38%"}, {"frequency_cm-1": 542, "symmetry": "B1u (∥ c)", "relative_intensity": 80, "raman_active": false, "kinetic_energy": "Al 55%, F 43%", "motion": "stretches Al–F"}, {"frequency_cm-1": 545, "symmetry": "B2u (∥ b)", "relative_intensity": 15, "raman_active": false, "kinetic_energy": "Al 62%, F 36%", "motion": "stretches Al–F"}, {"frequency_cm-1": 554, "symmetry": "B2g", "relative_intensity": null, "raman_active": true, "kinetic_energy": "F 100%"}, {"frequency_cm-1": 594, "symmetry": "B3g", "relative_intensity": null, "raman_active": true, "kinetic_energy": "F 100%", "motion": "stretches Al–F"}, {"frequency_cm-1": 613, "symmetry": "Ag", "relative_intensity": null, "raman_active": true, "kinetic_energy": "F 100%", "motion": "stretches Al–F"}, {"frequency_cm-1": 631, "symmetry": "B2u (∥ b)", "relative_intensity": 100, "raman_active": false, "kinetic_energy": "F 51%, Al 49%", "motion": "stretches Al–F"}, {"frequency_cm-1": 638, "symmetry": "B1u (∥ c)", "relative_intensity": 17, "raman_active": false, "kinetic_energy": "Al 51%, F 49%", "motion": "stretches Al–F"}, {"frequency_cm-1": 650, "symmetry": "Au", "relative_intensity": null, "raman_active": false, "kinetic_energy": "F 51%, Al 49%", "motion": "stretches Al–F"}, {"frequency_cm-1": 656, "symmetry": "B3u (∥ a)", "relative_intensity": 74, "raman_active": false, "kinetic_energy": "F 57%, Al 42%", "motion": "stretches Al–F"}]}, "structure": {"cell": {"a": 7.027, "b": 9.977, "c": 7.299}, "sites": [["Na", "4a", 0, 0, 0], ["Na", "4c", 0.25, 0.25, 0.25], ["Mg", "4d", 0.25, 0.25, 0.75], ["Al", "4b", 0, 0, 0.5], ["F", "4e", 0, 0.25, 0.8638], ["F", "8h", 0, 0.0867, 0.2784], ["F", "16j", 0.186, 0.1125, 0.569]], "relaxed_in": "r²SCAN", "starting_structure": "a measured one from the Crystallography Open Database"}, "ground_state": {"method": "r²SCAN", "program": "dft", "energy_above_hull_meV_per_atom": 0, "magnetic_order": "none"}, "notes_on_the_results": {"notes": ["The second strongest line, at 542 cm⁻¹, is 80% as strong as the strongest, so a small error could make them change places.", "The Born charges, as means over directions and each element's atoms, are 1.09 for Na, 1.96 for Mg, 2.75 for Al and −0.99 for F. A line's dipole needn't follow from the mean Born charges, since their principal values run from −1.33 to −0.77 for F.", "The polar mode at 12 cm⁻¹ is so soft that a small error in the forces would move it far.", "The lowest vibration at Γ, at 12 cm⁻¹, is too near zero to tell whether the crystal would distort."]}, "run_times": {"this_property": ["r²SCAN DFPT Γ-point phonons, permittivity and Born charges with their ground state (22 atoms, 48 k-points, further k-points of its own for the field's response): 67 s on 16 vCPUs (Intel Xeon)."]}}